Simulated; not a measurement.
{"material": "amorphous B₀.₆Y₀.₄O₁.₅ on 4H-SiC", "family": "amorphous insulators on GaN and silicon carbide", "design": {"channel": "4H-SiC", "host": "B", "guest": "Y", "share": 0.4, "nitrogen": 0}, "what": "one cell of amorphous B₀.₆Y₀.₄O₁.₅", "formula": "Y19B29O72", "method": "Quenched from the melt with the learned potential PET-MAD, which also gave the vibrations, and relaxed with its cell in r²SCAN (our DFT code). The gap with vibrations is from one snapshot, so its difference from the gap at rest is noisy. A gap is at Γ. It passes over one filled level for every 20 anions, and up to as many empty ones that are spread over fewer than ten atoms. The optical permittivity is from r²SCAN in VASP.", "check_against_measurements": {"summary": "Barriers for holes were compared with 18 photoemission values from three groups, mostly of simple oxides on GaN. A change of insulator within one group's values was 0.63 eV off, against 1.03 eV for predicting no change, but among the metal oxides alone it was hardly better than predicting no change. Barriers for electrons failed the same check (1.6 eV off, no better than no change), and oxynitrides, the interface's own dipole and the other properties are unchecked.", "properties": {"barrier for holes": {"bar": "missed, with an error in a change of 0.63 eV, where 0.5 was allowed and predicting no change gives 1.03", "least_change_taken_as_resolved": "0.65 eV"}}, "failed": {"barrier for electrons": "an error in a change of 1.63 eV, against a bar of 0.50 and 1.60 for predicting no change"}}, "known_limit": "Against 12 measured cases on GaN and SiC, ten of this method's conduction edges were within about 0.8 eV, as often high as low. MgO's was about 3 eV too low, and that of an oxide of Al and Ti 1.5 eV too high. So a change in the barrier for electrons between insulators was no better than predicting none.", "caveats": ["By our own rule, a cell is partly crystallised if its cations' strongest Bragg peak is over half a perfect crystal's. Glassy ones have 0.15 to 0.4 of it, and some lie between.", "The hybrid's gaps of these glasses can miss those of real films by about 2 eV either way. Silica's is 9.9 eV against a measured 8.9 (Afanas'ev and Stesmans, 2000), and MgO's barriers on GaN are 2.3 eV for holes and 0.1 for electrons, against a measured 1.2 and 2.8 (Supardan and colleagues, 2019)."], "quench_ps": 14.1, "partly_crystallised": false, "density_g_cm3": 3.366, "optical_permittivity_zz": 2.846, "gap_ev": {"r2scan": 5.066, "hse06": 6.152, "dielectric_dependent_pbe0": 7.875, "dielectric_dependent_pbe0_with_vibrations": 7.483}, "cations": {"B": {"anions_around": 3.069, "median_bond_angstrom": 1.376}, "Y": {"anions_around": 7.0, "median_bond_angstrom": 2.315}}, "largest_force_left_ev_angstrom": 0.056, "structure_from_learned_potential": {"lattice_angstrom": [[11.611, 0.0, 0.0], [0.0, 11.611, 0.0], [0.0, 0.0, 11.611]], "sites_fractional": [["O", 0.919, 0.2836, 0.0895], ["B", 0.8443, 0.1756, 0.8539], ["Y", 0.0378, 0.9229, 0.579], ["B", 0.5537, 0.0979, 0.4357], ["Y", 0.3746, 0.8678, 0.5097], ["O", 0.1721, 0.7735, 0.614], ["O", 0.8081, 0.8959, 0.0942], ["O", 0.5028, 0.9958, 0.4365], ["O", 0.9934, 0.2673, 0.3287], ["B", 0.3212, 0.4311, 0.2844], ["O", 0.3833, 0.6615, 0.6358], ["B", 0.0763, 0.8124, 0.1761], ["O", 0.4052, 0.7542, 0.1096], ["O", 0.7723, 0.5236, 0.0386], ["Y", 0.7613, 0.1962, 0.1331], ["B", 0.7789, 0.8869, 0.4786], ["O", 0.7669, 0.1892, 0.7657], ["B", 0.1548, 0.1473, 0.6598], ["O", 0.7553, 0.8214, 0.3821], ["Y", 0.3077, 0.8978, 0.0079], ["O", 0.3728, 0.9014, 0.7008], ["O", 0.1723, 0.8681, 0.1421], ["O", 0.1765, 0.4814, 0.5306], ["O", 0.0074, 0.9544, 0.9539], ["O", 0.4933, 0.6751, 0.8078], ["O", 0.4271, 0.3475, 0.0241], ["Y", 0.8299, 0.8843, 0.8949], ["O", 0.332, 0.5461, 0.2959], ["Y", 0.4141, 0.5615, 0.4723], ["O", 0.2105, 0.1858, 0.9691], ["O", 0.5972, 0.6697, 0.2517], ["O", 0.5043, 0.7462, 0.4517], ["B", 0.2835, 0.4003, 0.811], ["O", 0.3546, 0.4216, 0.6034], ["O", 0.6484, 0.9928, 0.1796], ["O", 0.8973, 0.4934, 0.2168], ["O", 0.2997, 0.706, 0.9513], ["O", 0.9044, 0.0589, 0.1681], ["B", 0.7926, 0.6414, 0.0408], ["Y", 0.0465, 0.3842, 0.1956], ["O", 0.1997, 0.4392, 0.7337], ["O", 0.1176, 0.1893, 0.1867], ["Y", 0.316, 0.2129, 0.1354], ["B", 0.623, 0.5655, 0.2936], ["B", 0.8965, 0.9446, 0.1592], ["Y", 0.5737, 0.8455, 0.2959], ["B", 0.7115, 0.8538, 0.6821], ["B", 0.0628, 0.9091, 0.8581], ["Y", 0.9267, 0.6835, 0.3227], ["O", 0.3683, 0.8853, 0.2979], ["O", 0.1763, 0.1265, 0.7788], ["O", 0.5868, 0.5278, 0.4016], ["O", 0.6539, 0.9423, 0.9764], ["B", 0.4191, 0.9889, 0.7648], ["O", 0.4273, 0.5624, 0.038], ["O", 0.6698, 0.1084, 0.4343], ["B", 0.7346, 0.2073, 0.4187], ["B", 0.1589, 0.7408, 0.5001], ["O", 0.7008, 0.4921, 0.2386], ["O", 0.8127, 0.6668, 0.1545], ["O", 0.2829, 0.074, 0.3162], ["O", 0.4721, 0.2268, 0.2405], ["B", 0.4817, 0.6371, 0.6982], ["B", 0.5386, 0.3345, 0.9786], ["O", 0.8125, 0.1077, 0.9471], ["B", 0.382, 0.6699, 0.0279], ["B", 0.6948, 0.9463, 0.0852], ["O", 0.6919, 0.8701, 0.5642], ["O", 0.2053, 0.9663, 0.4756], ["O", 0.9864, 0.3971, 0.5516], ["O", 0.2486, 0.3791, 0.2099], ["Y", 0.6748, 0.6718, 0.5159], ["O", 0.5676, 0.5747, 0.646], ["Y", 0.6648, 0.5901, 0.8326], ["O", 0.0461, 0.1155, 0.6249], ["B", 0.4514, 0.2658, 0.3443], ["B", 0.7925, 0.5314, 0.1664], ["O", 0.0536, 0.7596, 0.4515], ["Y", 0.2815, 0.7438, 0.7692], ["Y", 0.0156, 0.1393, 0.0182], ["O", 0.6092, 0.243, 0.9873], ["O", 0.9903, 0.8848, 0.7665], ["B", 0.6645, 0.3581, 0.7209], ["O", 0.7842, 0.704, 0.9431], ["B", 0.3411, 0.9906, 0.2519], ["B", 0.4258, 0.4659, 0.9643], ["O", 0.2584, 0.715, 0.4389], ["B", 0.2311, 0.1962, 0.855], ["O", 0.8748, 0.9426, 0.5033], ["B", 0.241, 0.4436, 0.6219], ["O", 0.5491, 0.4397, 0.9181], ["O", 0.3384, 0.4759, 0.8768], ["O", 0.2347, 0.1933, 0.5924], ["O", 0.1773, 0.8829, 0.8605], ["B", 0.0659, 0.4568, 0.4885], ["O", 0.7122, 0.944, 0.7556], ["O", 0.7445, 0.4311, 0.7384], ["Y", 0.8497, 0.4117, 0.3945], ["O", 0.3641, 0.0224, 0.1414], ["O", 0.3876, 0.3666, 0.3661], ["O", 0.7307, 0.7414, 0.7132], ["O", 0.0863, 0.6974, 0.2042], ["Y", 0.273, 0.7204, 0.2477], ["O", 0.0397, 0.4934, 0.3797], ["O", 0.087, 0.0915, 0.3702], ["B", 0.1923, 0.0436, 0.3903], ["O", 0.787, 0.2606, 0.5098], ["O", 0.5748, 0.2999, 0.7024], ["B", 0.0625, 0.1797, 0.2942], ["O", 0.4732, 0.0819, 0.713], ["O", 0.4876, 0.2054, 0.4451], ["O", 0.8236, 0.5896, 0.4464], ["Y", 0.915, 0.2513, 0.6493], ["O", 0.4254, 0.9866, 0.8824], ["Y", 0.6168, 0.0876, 0.853], ["Y", 0.4098, 0.2388, 0.6237], ["O", 0.9719, 0.8635, 0.2059], ["O", 0.3073, 0.2817, 0.8125], ["O", 0.953, 0.2179, 0.8424], ["O", 0.7464, 0.2544, 0.3122]]}, "structure_after_r2scan": {"lattice_angstrom": [[11.576, -0.255, -0.173], [-0.255, 11.256, 0.242], [-0.173, 0.242, 11.957]], "sites_fractional": [["O", 0.9685, 0.3117, 0.043], ["B", 0.8586, 0.211, 0.8249], ["Y", 0.0436, 0.9111, 0.5921], ["B", 0.5472, 0.1011, 0.4349], ["Y", 0.3634, 0.8579, 0.5215], ["O", 0.1606, 0.7564, 0.6158], ["O", 0.7998, 0.8896, 0.097], ["O", 0.4876, 0.0024, 0.463], ["O", 0.9858, 0.2489, 0.2996], ["B", 0.3241, 0.435, 0.289], ["O", 0.3715, 0.6695, 0.6275], ["B", 0.0632, 0.8306, 0.1819], ["O", 0.3812, 0.7486, 0.1218], ["O", 0.7448, 0.4971, 0.0543], ["Y", 0.7917, 0.2701, 0.0943], ["B", 0.7873, 0.922, 0.5094], ["O", 0.8051, 0.2695, 0.7313], ["B", 0.1882, 0.1376, 0.6612], ["O", 0.7792, 0.8567, 0.415], ["Y", 0.2968, 0.9014, 0.0075], ["O", 0.3591, 0.8969, 0.7074], ["O", 0.1631, 0.8748, 0.1393], ["O", 0.1893, 0.4504, 0.5229], ["O", 0.9992, 0.9479, 0.9457], ["O", 0.4706, 0.6747, 0.8009], ["O", 0.416, 0.3455, 0.0307], ["Y", 0.8191, 0.8757, 0.8935], ["O", 0.3286, 0.554, 0.3006], ["Y", 0.4109, 0.5641, 0.474], ["O", 0.2277, 0.1586, 0.966], ["O", 0.6658, 0.6963, 0.3075], ["O", 0.5031, 0.7481, 0.4574], ["B", 0.2864, 0.3911, 0.8119], ["O", 0.3699, 0.4221, 0.6112], ["O", 0.6198, 0.9441, 0.1668], ["O", 0.8779, 0.44, 0.203], ["O", 0.2937, 0.7088, 0.9537], ["O", 0.8907, 0.081, 0.123], ["B", 0.7851, 0.6164, 0.0445], ["Y", 0.059, 0.3858, 0.1892], ["O", 0.2075, 0.4185, 0.7254], ["O", 0.1192, 0.1791, 0.1756], ["Y", 0.3139, 0.2077, 0.1415], ["B", 0.6453, 0.5755, 0.3205], ["B", 0.8874, 0.9632, 0.1409], ["Y", 0.5797, 0.8753, 0.3287], ["B", 0.7084, 0.8872, 0.6981], ["B", 0.0521, 0.8979, 0.8558], ["Y", 0.8919, 0.7241, 0.3255], ["O", 0.37, 0.8818, 0.309], ["O", 0.2014, 0.1114, 0.7776], ["O", 0.5865, 0.5315, 0.4131], ["O", 0.6596, 0.9509, 0.9693], ["B", 0.4141, 0.9836, 0.7686], ["O", 0.4128, 0.5605, 0.0455], ["O", 0.6529, 0.089, 0.3881], ["B", 0.731, 0.1895, 0.3749], ["B", 0.1407, 0.7335, 0.5026], ["O", 0.696, 0.4945, 0.2561], ["O", 0.8253, 0.6413, 0.1515], ["O", 0.2785, 0.0676, 0.3117], ["O", 0.4628, 0.2265, 0.2562], ["B", 0.4701, 0.6489, 0.6914], ["B", 0.526, 0.3413, 0.9853], ["O", 0.7975, 0.1784, 0.9173], ["B", 0.3656, 0.6688, 0.0385], ["B", 0.6841, 0.9313, 0.08], ["O", 0.6961, 0.8863, 0.5808], ["O", 0.2037, 0.9589, 0.4742], ["O", 0.9967, 0.3557, 0.5302], ["O", 0.2554, 0.3782, 0.214], ["Y", 0.6807, 0.6752, 0.5143], ["O", 0.563, 0.5993, 0.6456], ["Y", 0.6448, 0.5951, 0.8314], ["O", 0.0829, 0.0993, 0.6179], ["B", 0.4543, 0.2731, 0.3533], ["B", 0.785, 0.5133, 0.1758], ["O", 0.0337, 0.7632, 0.46], ["Y", 0.2724, 0.7281, 0.7746], ["Y", 0.0266, 0.1429, 0.9934], ["O", 0.601, 0.255, 0.9972], ["O", 0.9771, 0.8719, 0.7668], ["B", 0.7066, 0.3415, 0.744], ["O", 0.7777, 0.6851, 0.9511], ["B", 0.34, 0.9857, 0.2549], ["B", 0.4099, 0.4677, 0.9704], ["O", 0.2359, 0.7094, 0.4416], ["B", 0.254, 0.1793, 0.8563], ["O", 0.876, 0.9946, 0.5429], ["B", 0.2522, 0.4235, 0.6191], ["O", 0.5291, 0.45, 0.9224], ["O", 0.3183, 0.4746, 0.8845], ["O", 0.2711, 0.1904, 0.6009], ["O", 0.1647, 0.8687, 0.8599], ["B", 0.0795, 0.4242, 0.4745], ["O", 0.7234, 0.9881, 0.7558], ["O", 0.7285, 0.4564, 0.7578], ["Y", 0.8584, 0.4001, 0.3859], ["O", 0.3638, 0.0171, 0.1471], ["O", 0.3923, 0.3735, 0.3723], ["O", 0.7174, 0.7777, 0.7503], ["O", 0.0596, 0.716, 0.2259], ["Y", 0.2541, 0.7254, 0.257], ["O", 0.0537, 0.4679, 0.3691], ["O", 0.0839, 0.0793, 0.3596], ["B", 0.1895, 0.0343, 0.3855], ["O", 0.7827, 0.2319, 0.4717], ["O", 0.6034, 0.2786, 0.7428], ["B", 0.0602, 0.1652, 0.2763], ["O", 0.4788, 0.0745, 0.7166], ["O", 0.5064, 0.2176, 0.452], ["O", 0.8278, 0.586, 0.4413], ["Y", 0.9206, 0.1901, 0.6041], ["O", 0.4193, 0.9849, 0.8836], ["Y", 0.6067, 0.1052, 0.8629], ["Y", 0.4466, 0.2457, 0.6328], ["O", 0.9686, 0.8984, 0.2041], ["O", 0.3282, 0.2761, 0.8206], ["O", 0.9677, 0.1819, 0.8075], ["O", 0.7482, 0.2439, 0.2756]]}, "run_times": ["r²SCAN and HSE06 on the channel's crystal in our DFT code (8 atoms): 8 s on 16 vCPUs (Intel Xeon).", "melt, quench and vibrations of the glass with PET-MAD, 6 runs (120 atoms): 2,183 to 2,695 s each on 4 vCPUs (AMD EPYC).", "r²SCAN relaxation of the glass in our DFT code, 6 runs (120 atoms): 312 to 987 s each on 16 vCPUs (Intel Xeon).", "levels of the glass in our DFT code, once with HSE06 and twice with dielectric-dependent PBE0, 6 runs (120 atoms): 339 to 738 s each on 16 vCPUs (Intel Xeon).", "melt and quench of the insulator on the channel with PET-MAD, 10 runs (285 atoms): 824 to 1,957 s each on 16 vCPUs (AMD EPYC, Intel Xeon).", "r²SCAN relaxation of the stack in our DFT code, 10 runs (381 atoms): 216 to 492 s each on 16 vCPUs (Intel Xeon)."]}